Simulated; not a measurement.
{"formula": "Ca3Bi2Te6", "space_group": "R-3m", "property": "vacancy", "of": {"defect": "Te vacancy", "site": ["Te", "6c", 0, 0, 0.1899], "charge": 0}, "method": {"name": "r²SCAN+rVV10 supercell, relaxed in a fixed cell", "program": "dft", "known_error": "In 25 pure metals the vacancy's energy was 0.3 eV from the measured one on average and up to 1.1 eV off, and five vacancies other than O's in compounds with a gap were 0.2 to 1.1 eV too low; no alloy or metallic compound was checked, and of magnetic compounds only two oxides, whose O vacancies were 0.3 and 0.9 eV too high."}, "notes": ["It is in a supercell of 77 atoms that repeats every 11.8 Å.", "In the compound the chemical potential of Te is at most its element's, and wherever it is lower, the vacancy costs less by as much.", "Only the neutral defect was calculated, though in a crystal with a gap a charged one may cost less.", "An element's sites are numbered in the order in which the structure lists them.", "The values leave out spin–orbit coupling.", "The remaining notes are on the crystal's structure and ground state.", "The ground state's two gaps alone don't show whether spin–orbit coupling has inverted the bands.", "Without spin–orbit coupling, the gap in r²SCAN+rVV10 of a compound of Pb, Bi or Po can be far wider than the real one, as it is in PbTe and Bi₂Te₃.", "With spin–orbit coupling a gap in r²SCAN+rVV10 is usually too narrow, unless the bands are inverted, so it needn't be nearer the real one than the gap without."], "values": {"formation_energy_with_its_atom_put_in_its_element_eV": 2.18, "the_same_with_no_atom_moved_eV": 2.28, "element_as": "trigonal Te (space group P3_121)", "change_of_net_moment_muB": 0.0}, "structure": {"cell": {"a": 4.446, "c": 64.549}, "sites": [["Ca", "3a", 0, 0, 0], ["Ca", "6c", 0, 0, 0.2762], ["Bi", "6c", 0, 0, 0.4509], ["Te", "6c", 0, 0, 0.0858], ["Te", "6c", 0, 0, 0.1899], ["Te", "6c", 0, 0, 0.3619]], "relaxed_in": "r²SCAN+rVV10", "starting_structure": "a calculated one, made by putting other elements into a structure from the Materials Project or the Crystallography Open Database and relaxing it with the learned potential PET-OMat"}, "ground_state": {"method": "r²SCAN+rVV10", "program": "dft", "energy_above_hull_meV_per_atom": 15, "magnetic_order": "none"}, "notes_on_the_results": {"notes": ["Of the sites that DFT relaxed, the cheapest is Te2.", "Relaxing moves the nearest atoms: 3 Bi by 0.14 Å inwards.", "The crystal's gap in r²SCAN+rVV10 is 1.15 eV, and the vacancy leaves no level deep in it, and no free electrons or holes. Its empty levels lie down to about 0.2 eV under the conduction band, and its filled levels lie in the valence band or near it, so any electrons that it frees lie that low, which doesn't rule out a deep donor.", "A learned potential (PET-OMat) gave DFT its first guesses, and found no other low minimum by pushing the atoms around this vacancy. Also relaxed: Te1, 0.58 eV higher (its largest move is Bi's 0.54 Å). A further site was relaxed only with that potential, which puts Te3 higher, though it can misrank them."]}, "run_times": {"this_property": ["The learned potential PET-OMat, relaxations of a supercell with a vacancy (76 atoms, 3 defect positions): 67 s on 16 vCPUs (Intel Xeon).", "r²SCAN+rVV10 relaxation in a fixed cell, 3 runs (76 atoms, 4 k-points): from 54 s (6 steps) to 81 s (9 steps) on 16 vCPUs (AMD EPYC), summing to 3.3 min.", "r²SCAN+rVV10 relaxation in a fixed cell (77 atoms, 4 k-points, 4 steps): 5 s on one H100 GPU.", "r²SCAN+rVV10 single point, 5 runs (76 atoms): from 59 s (4 k-points, spin-polarised) to 3.3 min (12 k-points) on 16 vCPUs, summing to 8.1 min.", "r²SCAN+rVV10 single point, 2 runs (76 atoms, 4 k-points, spin-polarised): 6 s each on one H100 GPU.", "r²SCAN+rVV10 single point, 4 runs: from 23 s (11 atoms, 84 k-points) to 2.4 min (76 atoms, 4 k-points) on 4 vCPUs, summing to 4.8 min.", "Together these used 3.6 vCPU-hours and 16 s of an H100.", "Its runs, timed or not, include those on the perfect crystal, but not any shared ones behind its element's energy."]}}